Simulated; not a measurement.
{"material": "amorphous SiO₂/largely crystalline HfO₂ with an oxide layer of 75% Li and 25% Th", "family": "dipole layers between amorphous silica and largely crystalline hafnia", "design": {"dopant": "Th", "codopant": "Li", "share": 75}, "added_cations_1e14_per_cm2": {"Li": 5.44, "Th": 1.81}, "method": "Learned potentials made this structure. NEP89 quenched the two films, and PET-MAD relaxed them, and then, with every mass set to 25 u, melted the middle of the stack at 5000 K, held it at 3200 K for 4.5 ps, cooled it to 1400 K in 9 ps and then to 100 K, and relaxed it. r²SCAN at 500 eV (PAW, Γ point, dipole correction) then relaxed it for up to 12 steps, towards 0.12 eV/Å. Atoms tagged 0 stayed where the potentials put them, and those tagged 2 moved as one body. The undoped stacks' and crystalline oxides' values were calculated beforehand in the DFT code, with the same PAW files. A threshold shift is the vacuum step of a blank, which is the same stack with a layer of HfO₂, less this stack's.", "check_against_measurements": "This method missed its check: for six elements, differences between mean shifts were 0.32 V off, where 0.25 was allowed and predicting no change gives 0.44. That supports a large change's direction, and not its size. The other quantities are unchecked. No measured shift was compared for Li. No measured shift was compared for Th.", "limits": "There is no silicon channel, gate metal or fixed charge, and the layer was put at the interface by hand. The potentials have no explicit long-range electrostatics. PET-MAD's energies favour large dipoles more than r²SCAN's do, so it probably exaggerates differences between layers. The slab's free faces can set its gap. The melt's height is fixed by an assumed volume for each oxide, which the added thickness mostly repeats.", "note": "This is one small glass. Its step scatters from glass to glass by 0.6 to 1.2 V, depending on the layer, so only the mean of many is a prediction. A state's shares are as the DFT code divides it among the atoms, and another division would give other shares.", "zero_of_the_shifts": "The blank only adds HfO₂ to HfO₂, which should shift nothing, yet its vacuum step lies 0.26 ± 0.05 V from that of the stack with no layer, for an unknown cause. So the zero of these shifts is unsure by about that much, and those from the blank were mostly more negative than the measured ones.", "threshold_shift_of_all_cells_V": {"mean": -0.895, "standard_error": 0.072, "cells": 128, "mean_from_the_stack_with_no_layer": -0.631}, "r2SCAN": {"vacuum_step_hafnia_less_silica_eV": -0.389, "slab_gap_eV": 4.078, "highest_filled_state_shares": {"Si": 0.01, "O": 0.88, "Hf": 0.02, "Li": 0.02, "Th": 0.08}, "lowest_empty_state_shares": {"Si": 0.09, "O": 0.56, "Hf": 0.17, "Li": 0.13, "Th": 0.06}, "threshold_shift_V": -1.139, "largest_force_left_eV_per_angstrom": 0.095, "dopants": {"Li": {"effective_coordination_number": 3.09, "oxygen_bond_angstrom": 1.972, "share_of_its_oxygens_on_Si": 0.42, "share_of_its_oxygens_on_Hf": 0.58}, "Th": {"effective_coordination_number": 5.19, "oxygen_bond_angstrom": 2.284, "share_of_its_oxygens_on_Si": 0.45, "share_of_its_oxygens_on_Hf": 0.45}}, "Si_O_Si_bridges": 45, "oxygens_on_one_Si": 6, "O_O_bonds": 0}, "structure_from_the_learned_potentials": {"cell_angstrom": [10.5, 10.5, 28.0], "elements": "Si O O O O O O O O O Si O Si O O Si Si Si O O O O Si O O O O O Si O O Si O O O Si Si O O O O O O O O Si O Si O O Si Si Si O Si Si Si Si O O Si O O Si O O O Si O O Si O O O Hf Hf Hf O O Hf Hf O O O O Hf O O O Hf O O Hf O O O Hf O O Hf Hf Hf O Hf O O O O Hf O Hf O O O Hf Hf O O O O Hf O Hf O Hf O O O O Hf O O O O O O O Hf O O O O Hf Hf O O Li Li O Li Th Th O O Li O Li O Li", "tags": "101111111000101100001001001001001111110001001000101111111000110011000111211211111111222211121212121221211221222221112122212122121222112111211222111111111111111", "positions_angstrom": [[6.763, 4.306, 11.634], [1.604, 3.578, 8.619], [9.005, 1.659, 9.554], [10.295, 3.653, 10.544], [7.601, 5.624, 12.102], [8.148, 9.683, 9.802], [7.401, 0.17, 12.194], [5.961, 4.633, 10.25], [5.599, 9.568, 10.559], [5.848, 6.997, 8.981], [1.526, 3.075, 7.086], [8.261, 9.441, 5.354], [9.23, 2.507, 10.877], [1.726, 1.472, 7.02], [9.923, 6.819, 11.812], [0.869, 6.869, 11.042], [8.939, 3.014, 6.0], [4.393, 4.19, 7.028], [9.164, 0.213, 7.477], [5.529, 4.785, 5.969], [3.93, 1.116, 10.293], [5.599, 0.946, 6.183], [9.341, 0.075, 5.86], [10.419, 9.69, 12.674], [7.541, 5.536, 7.539], [2.897, 3.779, 6.422], [4.688, 2.705, 15.131], [0.413, 10.182, 5.598], [8.28, 0.438, 8.798], [1.983, 7.434, 12.074], [4.138, 5.215, 8.26], [7.196, 8.347, 5.986], [1.443, 5.473, 10.491], [7.462, 8.089, 11.722], [0.706, 10.484, 10.18], [0.542, 0.31, 11.774], [1.478, 9.263, 9.433], [5.785, 3.928, 12.858], [1.435, 9.415, 7.838], [3.192, 10.084, 5.95], [8.231, 4.339, 5.297], [10.013, 1.591, 12.006], [5.116, 2.912, 7.723], [6.744, 0.899, 8.513], [8.401, 6.654, 9.713], [7.1, 5.345, 5.979], [7.702, 2.66, 7.024], [7.386, 6.855, 8.482], [2.999, 9.225, 10.081], [7.171, 6.848, 5.299], [1.347, 3.902, 10.178], [4.941, 5.758, 9.6], [3.225, 1.741, 11.613], [7.852, 3.129, 11.406], [4.34, 10.138, 9.762], [8.371, 6.814, 11.317], [7.144, 9.581, 11.097], [1.708, 10.411, 6.582], [7.702, 8.119, 7.516], [9.097, 1.572, 5.209], [5.509, 2.557, 13.739], [3.28, 5.626, 13.497], [4.488, 10.1, 8.179], [6.295, 1.896, 7.321], [0.753, 7.875, 9.786], [2.11, 0.671, 12.229], [5.653, 8.899, 6.004], [4.717, 10.113, 6.57], [10.487, 3.394, 6.511], [2.393, 3.055, 11.122], [3.483, 6.678, 12.354], [4.025, 6.227, 10.837], [4.652, 6.002, 22.791], [3.614, 9.53, 18.822], [5.132, 5.995, 17.367], [6.091, 9.505, 21.264], [10.384, 2.621, 17.279], [6.402, 6.012, 19.021], [1.128, 4.299, 17.13], [7.555, 0.783, 18.712], [7.766, 7.798, 18.592], [10.281, 9.7, 15.332], [6.319, 2.533, 19.13], [1.115, 6.011, 19.152], [2.211, 6.004, 22.74], [0.841, 2.504, 21.259], [9.903, 9.504, 22.791], [4.976, 0.755, 20.973], [8.881, 5.993, 19.024], [5.003, 2.554, 17.295], [1.113, 9.398, 19.063], [10.225, 7.754, 20.976], [5.044, 9.558, 17.33], [4.978, 7.753, 20.978], [3.644, 6.01, 18.923], [10.227, 4.255, 20.975], [10.482, 9.3, 17.198], [2.211, 2.505, 22.732], [6.451, 4.109, 17.106], [8.757, 4.253, 22.368], [6.094, 2.504, 21.269], [7.731, 4.241, 18.648], [9.903, 6.004, 22.791], [2.558, 7.747, 18.678], [3.613, 2.516, 18.809], [4.977, 4.253, 20.977], [2.252, 0.752, 20.777], [3.763, 0.79, 17.01], [0.842, 6.005, 21.265], [2.211, 9.508, 22.738], [3.505, 4.252, 22.365], [7.462, 2.507, 22.747], [7.505, 4.25, 20.784], [6.344, 0.822, 17.13], [2.526, 4.268, 18.655], [10.315, 5.958, 17.611], [7.504, 0.76, 20.784], [1.106, 2.556, 19.116], [7.504, 7.754, 20.783], [4.652, 9.503, 22.788], [3.505, 0.752, 22.363], [9.104, 4.398, 17.049], [6.091, 6.003, 21.267], [5.417, 6.047, 15.371], [3.506, 7.752, 22.366], [7.461, 9.508, 22.738], [6.371, 9.502, 19.116], [2.255, 4.256, 20.778], [3.897, 7.706, 17.056], [8.756, 7.754, 22.367], [9.905, 2.503, 22.788], [10.225, 0.754, 20.973], [1.26, 7.574, 17.021], [6.943, 1.989, 14.162], [4.652, 2.502, 22.791], [9.376, 2.031, 15.663], [9.217, 7.592, 17.111], [2.409, 0.772, 18.627], [7.462, 6.005, 22.74], [7.99, 8.84, 14.381], [8.828, 9.742, 18.335], [2.254, 7.754, 20.782], [0.842, 9.504, 21.263], [8.757, 0.754, 22.367], [8.847, 2.372, 18.581], [4.362, 1.801, 12.77], [9.94, 8.402, 13.941], [2.943, 9.165, 12.204], [4.342, 7.992, 12.795], [4.148, 4.692, 14.829], [6.072, 7.887, 14.388], [8.704, 0.459, 14.13], [6.44, 7.876, 17.084], [3.888, 4.347, 17.062], [3.982, 0.718, 15.131], [4.974, 9.566, 15.29], [2.665, 7.264, 15.691], [0.893, 0.78, 17.261], [7.871, 3.306, 15.674]]}, "structure_after_r2SCAN": {"cell_angstrom": [10.5, 10.5, 28.0], "elements": "Si O O O O O O O O O Si O Si O O Si Si Si O O O O Si O O O O O Si O O Si O O O Si Si O O O O O O O O Si O Si O O Si Si Si O Si Si Si Si O O Si O O Si O O O Si O O Si O O O Hf Hf Hf O O Hf Hf O O O O Hf O O O Hf O O Hf O O O Hf O O Hf Hf Hf O Hf O O O O Hf O Hf O O O Hf Hf O O O O Hf O Hf O Hf O O O O Hf O O O O O O O Hf O O O O Hf Hf O O Li Li O Li Th Th O O Li O Li O Li", "tags": "101111111000101100001001001001001111110001001000101111111000110011000111211211111111222211121212121221211221222221112122212122121222112111211222111111111111111", "positions_angstrom": [[6.756, 4.323, 11.588], [1.604, 3.578, 8.619], [8.998, 1.668, 9.539], [10.28, 3.679, 10.514], [7.57, 5.647, 12.077], [8.134, 9.661, 9.763], [7.405, 0.249, 12.078], [5.989, 4.634, 10.187], [5.564, 9.566, 10.565], [5.848, 6.997, 8.981], [1.526, 3.075, 7.086], [8.261, 9.441, 5.354], [9.228, 2.528, 10.853], [1.726, 1.472, 7.02], [9.897, 6.815, 11.815], [0.831, 6.894, 11.023], [8.939, 3.014, 6.0], [4.393, 4.19, 7.028], [9.164, 0.213, 7.477], [5.529, 4.785, 5.969], [3.889, 1.123, 10.249], [5.599, 0.946, 6.183], [9.341, 0.075, 5.86], [10.4, 9.669, 12.57], [7.541, 5.536, 7.539], [2.897, 3.779, 6.422], [4.611, 2.797, 15.035], [0.413, 10.182, 5.598], [8.28, 0.438, 8.798], [1.963, 7.439, 12.032], [4.138, 5.215, 8.26], [7.196, 8.347, 5.986], [1.407, 5.515, 10.427], [7.44, 8.114, 11.689], [0.713, 10.547, 10.126], [0.538, 0.317, 11.73], [1.458, 9.28, 9.431], [5.728, 3.971, 12.768], [1.435, 9.415, 7.838], [3.192, 10.084, 5.95], [8.231, 4.339, 5.297], [10.025, 1.614, 11.972], [5.116, 2.912, 7.723], [6.744, 0.899, 8.513], [8.404, 6.659, 9.706], [7.1, 5.345, 5.979], [7.702, 2.66, 7.024], [7.386, 6.855, 8.482], [2.977, 9.216, 10.074], [7.171, 6.848, 5.299], [1.333, 3.934, 10.166], [4.942, 5.758, 9.589], [3.196, 1.761, 11.571], [7.858, 3.153, 11.395], [4.31, 10.135, 9.758], [8.352, 6.835, 11.308], [7.125, 9.601, 11.054], [1.708, 10.411, 6.582], [7.702, 8.119, 7.516], [9.097, 1.572, 5.209], [5.453, 2.624, 13.67], [3.122, 5.52, 13.393], [4.488, 10.1, 8.179], [6.295, 1.896, 7.321], [0.682, 7.924, 9.791], [2.094, 0.687, 12.2], [5.653, 8.899, 6.004], [4.717, 10.113, 6.57], [10.487, 3.394, 6.511], [2.377, 3.089, 11.105], [3.425, 6.621, 12.327], [4.018, 6.205, 10.819], [4.59, 6.14, 22.628], [3.547, 9.661, 18.682], [5.05, 6.11, 17.228], [6.028, 9.643, 21.101], [10.326, 2.762, 17.114], [6.344, 6.151, 18.858], [1.066, 4.435, 16.962], [7.502, 0.917, 18.556], [7.698, 7.93, 18.423], [10.26, 9.857, 15.211], [6.254, 2.667, 18.974], [1.049, 6.149, 18.988], [2.148, 6.142, 22.576], [0.778, 2.642, 21.096], [9.84, 9.642, 22.628], [4.914, 0.893, 20.81], [8.822, 6.135, 18.864], [4.944, 2.674, 17.188], [1.045, 9.53, 18.909], [10.163, 7.892, 20.813], [4.977, 9.698, 17.193], [4.915, 7.891, 20.814], [3.576, 6.143, 18.766], [10.164, 4.393, 20.812], [10.431, 9.433, 17.068], [2.148, 2.642, 22.569], [6.388, 4.233, 16.952], [8.694, 4.39, 22.205], [6.031, 2.642, 21.106], [7.673, 4.379, 18.483], [9.84, 6.141, 22.627], [2.495, 7.881, 18.52], [3.546, 2.644, 18.684], [4.914, 4.39, 20.813], [2.19, 0.889, 20.614], [3.701, 0.916, 16.88], [0.779, 6.143, 21.102], [2.148, 9.645, 22.574], [3.442, 4.389, 22.202], [7.399, 2.644, 22.584], [7.442, 4.387, 20.621], [6.287, 0.954, 16.986], [2.446, 4.396, 18.498], [10.249, 6.098, 17.447], [7.442, 0.897, 20.621], [1.038, 2.708, 18.956], [7.441, 7.891, 20.62], [4.589, 9.641, 22.625], [3.442, 0.89, 22.199], [9.037, 4.539, 16.894], [6.028, 6.14, 21.103], [5.28, 6.128, 15.234], [3.443, 7.89, 22.203], [7.399, 9.645, 22.574], [6.305, 9.627, 18.947], [2.192, 4.393, 20.615], [3.84, 7.847, 16.909], [8.693, 7.891, 22.204], [9.842, 2.64, 22.625], [10.163, 0.891, 20.81], [1.202, 7.709, 16.856], [6.885, 2.068, 14.098], [4.589, 2.639, 22.628], [9.331, 2.177, 15.509], [9.154, 7.734, 16.955], [2.345, 0.909, 18.478], [7.399, 6.143, 22.576], [7.97, 8.951, 14.283], [8.758, 9.878, 18.172], [2.191, 7.891, 20.619], [0.779, 9.642, 21.1], [8.694, 0.891, 22.204], [8.78, 2.503, 18.406], [4.342, 1.819, 12.712], [9.863, 8.487, 13.927], [2.943, 9.139, 12.225], [4.284, 7.917, 12.812], [4.009, 4.724, 14.79], [6.036, 7.978, 14.353], [8.665, 0.552, 14.038], [6.379, 7.992, 16.902], [3.816, 4.458, 16.93], [3.924, 0.836, 15.012], [4.938, 9.716, 15.15], [2.619, 7.357, 15.548], [0.827, 0.92, 17.127], [7.812, 3.414, 15.541]]}, "run_times": ["melt and quench of 2 cells with the learned potential PET-MAD, 64 runs (159 atoms): 2,558 to 6,768 s each on 4 vCPUs (AMD EPYC, Intel Xeon).", "r²SCAN relaxation, 128 runs (159 atoms): 116 to 1,027 s each on 16 vCPUs (AMD EPYC, Intel Xeon).", "HSE06 single point, 4 runs (159 atoms): 545 to 753 s each on 16 vCPUs (Intel Xeon)."]}